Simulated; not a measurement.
{"formula": "ZnV2O(PO4)2", "space_group": "Pnma", "property": "Bader charges", "method": {"name": "r²SCAN+U (U = 1 eV on V), with Bader's analysis of the density", "program": "our DFT code", "known_error": "In our tests on over 100 crystals, our DFT code's and VASP's mean charges of an element differed by 0.01 e in the median, and by about 0.3 e at most, in perchlorates, where our DFT code's match a calculation with all the electrons."}, "notes": ["Sites are numbered by element in the order of the structure's list, and are given only where an element's atoms differ by 0.05 e or more.", "A Bader charge is not an oxidation state: in a salt it's usually smaller, and in an alloy it also counts how the atoms share the space.", "Our own script averages the atoms' charges, and gives any maximum of the density on a bond between two like atoms of a non-metal or metalloid to those atoms.", "The remaining notes are on the crystal's structure and ground state.", "In our tests on oxides, the gap in r²SCAN with a U missed measured ones by 0.5 eV on average, and was about as often too wide as too narrow.", "r²SCAN+U can choose the wrong magnetic order, or give one to a crystal that really has none."], "caution": "The crystal's structure or ground state is in some doubt; see the notes after the results.", "structure": {"cell": {"a": 14.175, "b": 6.21, "c": 7.23}, "sites": [["Zn", "4c", 0.2274, 0.25, 0.0742], ["V", "4a", 0, 0, 0], ["V", "4c", 0.1233, 0.25, 0.6463], ["P", "4c", 0.3066, 0.25, 0.6122], ["P", "4c", 0.4273, 0.25, 0.1291], ["O", "4c", -0.0007, 0.25, 0.5198], ["O", "4c", 0.0493, 0.25, 0.8682], ["O", "4c", 0.234, 0.25, 0.4553], ["O", "4c", 0.247, 0.25, 0.7937], ["O", "4c", 0.4737, 0.25, 0.3217], ["O", "8d", 0.1349, 0.5381, 0.1061], ["O", "8d", 0.1432, 0.5608, 0.6188]], "relaxed_in": "r²SCAN+U (U = 1 eV on V)", "starting_structure": "a calculated one from the Materials Project"}, "values": {"mean_charges_e": {"Zn": 1.47, "V": 2.01, "P": 3.88, "O": -1.47}, "charges_of_unlike_sites_e": {"P1": 3.85, "P2": 3.91, "O1": -1.54, "O2": -1.23, "O3": -1.5, "O4": -1.49, "O5": -1.52, "O6": -1.49, "O7": -1.49}, "mean_basin_volumes_Å3": {"Zn": 10.5, "V": 8.1, "P": 2.8, "O": 14.1}}, "ground_state": {"method": "r²SCAN+U", "program": "our DFT code", "energy_above_hull_meV_per_atom": 56, "magnetic_order": "ferromagnetic", "kind_of_order_is_decided_in_this_method": false}, "notes_on_the_results": {"notes": ["The remaining notes are on the crystal's structure and ground state.", "The magnetic order is undecided, since the lowest states are too close to rank with confidence.", "The gap depends on the order: in r²SCAN+U and on the same k-points, another state, with opposed spins and no net moment, has a gap that is 0.17 eV wider."]}, "run_times": {"this_property": ["Our DFT code, r²SCAN+U single point with Bader charges (56 atoms, 64 k-points, spin-polarised): 2.2 min on 16 vCPUs (AMD EPYC)."]}}